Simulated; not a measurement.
{"formula": "Ta2CoAu", "space_group": "P4mm", "property": "plasma frequency and Fermi velocity", "method": {"name": "r²SCAN", "program": "The DFT code and BoltzTraP2 26.3.1", "known_error": "In our tests on 28 metals, its plasma frequencies missed the measured ones by 13% in the median and were mostly too high, most of all in the magnets Fe and FeSn, at 1.7 and 2.6 times the measured."}, "notes": ["BoltzTraP2 interpolated the bands from 168 irreducible k-points. The sums over the Fermi surface are at 300 K, without spin–orbit coupling. The plasma frequency is Drude's, unscreened. All electrons are taken to have one mean free path λ, which isn't calculated. Correlations that make electrons heavier are left out.", "These are the figures of the magnetic order that is given, and can change much with that order.", "The remaining notes are on the crystal's structure and ground state.", "r²SCAN puts the magnetic metals Cr, Fe and Co too low in energy beside many of their compounds, so one that has been made can seem unstable, most of all where that element is among its competing phases.", "r²SCAN can give a metal moments that are too large, or that the real one lacks, and can choose the wrong order."], "values": {"plasma_frequency_eV": 2.97, "rms_fermi_velocity_1e5_m_per_s": 3.81, "resistivity_times_mean_free_path_1e-16_ohm_m2": 22.0, "lowest_plasma_frequency_eV": 1.71, "highest_plasma_frequency_eV": 3.43, "resistivity_times_mean_free_path_along_best_axis_1e-16_ohm_m2": 16.8, "resistivity_times_mean_free_path_along_worst_axis_1e-16_ohm_m2": 59.2}, "structure": {"cell": {"a": 3.22, "c": 6.137}, "sites": [["Ta", "1a", 0, 0, 0], ["Ta", "1b", 0.5, 0.5, 0.2916], ["Co", "1a", 0, 0, 0.492], ["Au", "1b", 0.5, 0.5, 0.7444]], "relaxed_in": "r²SCAN", "starting_structure": "a calculated one from the Alexandria database"}, "ground_state": {"method": "r²SCAN", "program": "dft", "energy_above_hull_meV_per_atom": 106, "magnetic_order": "antiferromagnetic"}, "notes_on_the_results": {"notes": ["The plasma frequency is 3.43 eV in the ab plane and 1.71 along c, with a root mean square of 2.97. On their own k-mesh, these sums have 0.37 states per eV and atom at the Fermi level.", "The resistivity times λ is 16.8 × 10⁻¹⁶ Ω m² in the ab plane and 59.2 along c, with a harmonic mean of 22.0."]}, "run_times": {"this_property": ["r²SCAN single point with band energies, 3 runs (8 atoms, 1,734 k-points, spin-polarised): from 25 s (bands at 72 k-points) to 47 s (bands at 320 k-points) on 16 vCPUs (AMD EPYC), summing to 1.7 min.", "BoltzTraP2, band interpolation and Boltzmann transport, 2 runs (8 atoms, 10 bands): 5 s (72 irreducible k-points) and 5 s (168 irreducible k-points) on 4 vCPUs (Intel Xeon).", "Together these used 27 vCPU-minutes."]}}